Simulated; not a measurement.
{"formula": "Y6CmO12", "space_group": "R-3", "property": "magnetic ground state among collinear orders", "method": {"name": "r²SCAN", "program": "dft", "known_error": "On compounds of Ce, Yb and the actinides in our tests, it told rightly whether a magnet has a net moment or is an antiferromagnet in 29 of 41, and gave moments to 30 of 43 that have no magnetic order."}, "notes": ["The moments are spins alone, and a site's is that within a sphere whose radius is about 0.4 of its atom's shortest bond.", "A label such as O2 counts that element's sites, in the structure's order.", "The values with spin–orbit coupling rest on a further run, with no atom moved and the spins started along c. All the others leave it out.", "Nearly all the compounds of Cm from which the hull is built are copies of like elements' compounds, so a missing competing phase is likelier than usual.", "A partly filled 5f shell has several states in r²SCAN, and a calculation can end in one that is up to 0.1 eV per atom above the lowest, with another gap and another ranking of the magnetic orders.", "The moments on curium are the spins alone, without the orbital moment, which opposes the spin and is usually as large or larger. The real moments on curium, and their order, may be quite different, or they may vanish.", "r²SCAN puts the filled 5f levels of curium too high and the empty ones too low, so the real gap may be much wider than r²SCAN's, as it was by 1.5 to 2 eV in our tests of three dioxides."], "caution": "Some of these results are doubtful; see the notes after them.", "structure": {"cell": {"a": 9.899, "c": 9.391}, "sites": [["Y", "18f", 0.0398, 0.2525, 0.642], ["Cm", "3a", 0, 0, 0], ["O", "18f", 0.0313, 0.2221, 0.3993], ["O", "18f", 0.0425, 0.1995, 0.8883]], "relaxed_in": "r²SCAN", "starting_structure": "a guess, made by putting other elements into another crystal's structure, with its cell estimated from like compounds, by learned potentials and a fit to DFT's volumes"}, "values": {"magnetic_order": "ferromagnetic", "kind_of_order_is_decided_in_this_method": true, "net_moment_μB_per_formula_unit": 4.0, "magnetisation_T": 0.18, "site_moments_μB": {"Cm": 4.57, "O2": -0.17}, "with_spin_orbit": {"sizes_of_spin_moments_μB": {"Cm": 4.29, "O": {"from": 0.01, "to": 0.14}}, "net_spin_moment_μB_per_formula_unit": 3.88}, "without_it_on_the_same_k_points": {"sizes_of_spin_moments_μB": {"Cm": 4.57, "O": {"from": 0.01, "to": 0.17}}, "net_spin_moment_μB_per_formula_unit": 4.0}, "list_of_orders": [{"order": "parallel spins", "energy_meV_per_magnetic_atom": 0}, {"order": "spins opposed in 1/3 of the Cm–Cm pairs at 6.52 Å", "energy_meV_per_magnetic_atom": 1.2}, {"order": "spins opposed in half of the Cm–Cm pairs at 6.52 Å", "energy_meV_per_magnetic_atom": 1.5}, {"order": "spins opposed in 2/3 of the Cm–Cm pairs at 6.52 Å", "energy_meV_per_magnetic_atom": 1.8}, {"order": "spins opposed in all of the Cm–Cm pairs at 6.52 Å", "energy_meV_per_magnetic_atom": 2.5}]}, "ground_state": {"method": "r²SCAN", "program": "dft", "energy_above_hull_meV_per_atom": 14}, "notes_on_the_results": {"notes": ["By their coarse meshes of k-points, the list's energies can be several meV off.", "This is the lowest state found from five collinear starts. The list's distances and energies, per Cm, are from rougher runs with fewer k-points, on the structure relaxed from parallel spins. With the full k-points, and relaxed only where that promised a gain, the best other state lies 1.2 meV per Cm higher."]}}